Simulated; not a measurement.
{"formula": "Sc4Mg3Ni", "space_group": "P4/mmm", "property": "surface energy and work function", "of": {"face": "(1 0 1)", "termination": "half a plane of Mg, with Sc at 0.29 Å and Mg at 0.85 Å beneath it as cut"}, "method": {"name": "r²SCAN on a slab", "program": "dft", "known_error": "In our r²SCAN tests, work functions were 0.2 eV too low on average and up to 0.7 (37 faces of 16 crystals), and five elements' mean surface energies within 21% of measurement; compounds' are untested."}, "notes": ["The slab has no spin, so any moment that Ni would take up at the face is left out.", "The surface stress is rough: in our test on one face of a metal, it went from 0.8 to 1.9 N/m with the mesh and the thickness.", "The cut leaves half of one plane on each side, and a face that ends in a whole plane can have very different values.", "The cut breaks 22.1 Sc–Mg (3.18 to 3.24 Å), 9.2 Sc–Sc (2.99 to 3.22 Å), 7.4 Sc–Ni (2.73 Å) and 5.5 Mg–Mg (3.22 Å) bonds per nm², for the two new faces together.", "The slab is bare and stoichiometric. A learned potential (PET-OMat) chose its cut and starting positions, from which r²SCAN relaxed it, with its middle held. A reconstruction may have been missed, and no other thickness was tried."], "structure": {"cell": {"a": 3.221, "c": 16.542}, "sites": [["Sc", "2g", 0, 0, 0.1359], ["Sc", "2g", 0, 0, 0.4095], ["Mg", "1c", 0.5, 0.5, 0], ["Mg", "2h", 0.5, 0.5, 0.2698], ["Ni", "1d", 0.5, 0.5, 0.5]], "relaxed_in": "r²SCAN", "starting_structure": "a calculated one from the Alexandria database", "slab": {"atoms": 64, "thickness_A": 12.6, "surface_cell": {"a": 3.22, "b": 33.7, "gamma": 90.0}}}, "values": {"surface_energy_J_per_m2": 1.35, "work_function_eV": 3.3, "tensile_surface_stress_averaged_over_directions_N_per_m": 0.7, "outer_atoms_move_out_from_slab_middle_A": {"Mg": -0.13}}, "ground_state": {"method": "r²SCAN", "program": "dft", "energy_above_hull_meV_per_atom": 23, "magnetic_order": "none"}, "notes_on_the_results": {"notes": ["Another cut of this face gives 1.4 J/m², as the mean of its two sides."]}, "run_times": {"this_property": ["The learned potential PET-OMat, first guess at the structure, which DFT may not use (8 atoms): 8 s on 4 vCPUs (AMD EPYC).", "The learned potential PET-OMat, screening and relaxations of candidate slabs, 3 runs (at most 112 atoms): from 57 s (1 face) to 6.3 min (15 faces) on 16 vCPUs, summing to 8.4 min.", "r²SCAN relaxation in a fixed cell (8 atoms, 144 k-points, cell with vacuum, 4 steps): 51 s on 4 vCPUs (Intel Xeon).", "r²SCAN relaxation in a fixed cell, 4 runs (cell with vacuum): from 1.8 min (32 atoms, 36 k-points, 4 steps) to 9.4 min (64 atoms, 24 k-points, 6 steps) on 16 vCPUs (Intel Xeon), summing to 17 min.", "r²SCAN single point, 4 runs (8 atoms): from 46 s (1,156 k-points) to 1.8 min (1,428 k-points) on 4 vCPUs (Intel Xeon), summing to 5.0 min.", "r²SCAN single point, 5 runs: from 62 s (16 atoms, 714 k-points) to 3.6 min (64 atoms, 34 k-points, cell with vacuum) on 16 vCPUs (Intel Xeon), summing to 11 min.", "Together these used 10 vCPU-hours.", "These runs were for 5 cuts of its faces together."]}}